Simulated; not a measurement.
{"series": "Scattering at Mo(100), with about 8 annealed adsorbed atoms on each nm²", "what_changes": "the element", "about": "These values are gathered from the members' own records, and the series may have further members that aren't given here. A pair of members is compared in the methods that have both. The methods disagree on it if two put it in opposite orders, each by more than any stated margin, and it's otherwise too close to tell if one is within that margin. Signs are counted likewise. A percentage is null where the mean size is within the margin. Agreement between methods doesn't show that they're right.", "quantities": [{"quantity": "drift_lost", "methods_and_checks": ["Plane-wave PAW DFT in the DFT code gave the probabilities with which the face reflects each Bloch state at the Fermi level of a half-infinite crystal into each other one. Boltzmann's equation then gave what that costs a current along the face, with the crystal's own band velocities and one mean free path for all states. Nothing is fitted. Structures were relaxed in r²SCAN (with rVV10 under a sheet), in cells about 1 nm wide, but for steps and ordered layers. A learned potential first relaxed any defects and roughness, and annealed or melted any cover that was laid at random, which may have ordered. All methods share those structures. Faces and their endings were chosen by their geometry, and not by their energies. drift_lost is 0 for a face that keeps every electron's velocity along it, and 1 for a diffuse one, and it passes 1 where electrons are turned back. One minus it is the specularity that gives a thick film the same resistivity under Fuchs' boundary condition on this crystal's own Fermi surface. That isn't the one that the free-electron formula would fit, nor the share that keeps its wavevector. The added resistivity times the thickness is for one such face on a film that is much thicker than the mean free path, and doesn't depend on that path. Both are means over the current's directions in the face, unless one is named. A point defect's cross-section is the rise in drift_lost over the flat bare face's, times the area for each defect. The atoms are frozen. Left out are roughness on scales beyond the cell, any conduction by surface states or by a covering layer itself, collisions while an electron lingers at the face, and a thin film's own quantised bands. This method missed its lab check. The main method differed from 14 measured rises in resistivity of thin single-crystal films, of 6 elemental metals, by a factor of 1.8 on average (all too low), with a guessed roughness or cover and the other face diffuse. In the one magnet it was over fourfold too low. It differed from 12 measured effects of covering or roughening a face by a factor of 2.0 on average, and on differences between one metal's covers did hardly better than predicting none. Nearly all of those measurements are from one laboratory. No compound has a firm check. Earlier calculations of scattering at faces missed too. For adsorbates in eight small cells, a cutoff of 570 eV, a thicker slab and a denser self-consistent mesh each moved drift_lost by at most 1.5%, four times the summed k-points by at most 3% (but one bare face's by 7%), and a deeper and finer relaxation by at most 6%. Cells 1.5 times as wide moved it by at most 3% for four rough faces and by +13% for an oxidised one, and raised four lone adsorbates' cross-sections by 0 to 23%. A smearing of 0.2 eV can itself change a face's reflections. Quantum wave packets, in tight-binding models fitted to DFT, were run on wide unrelaxed films 4 to 10 nm thick, with a lifetime of 15 fs. Their rise over the bulk's resistivity was the following multiple of this model's for the same finite film: 1.07 to 1.4 for rough Cu(111) and Cu(100), 1.4 to 1.6 for rough Rh(111), 1.6 to 2.4 for rough Mo(100), 0.8 to 0.9 for flat Cu(111), 1.2 to 1.3 for flat Rh(111), and 1.6 to 1.9 for flat Mo(100). On flat Cu(100) they gave a rise of 2 to 4%, where this model gives under 0.5%."], "members": [{"member": "flat and bare", "note": "In this cell the flat bare face is reconstructed, with its outermost atoms 0.25 Å rms off the crystal's period. It may differ in another cell or when warm.", "r²SCAN": 0.631, "PBEsol": 0.619, "LAK": 0.631}, {"member": "about 8 C atoms on each nm², laid at random and annealed", "note": "In this cell the flat bare face is reconstructed, with its outermost atoms 0.25 Å rms off the crystal's period. It may differ in another cell or when warm.", "r²SCAN": 0.758, "PBEsol": 0.76, "LAK": 0.767}, {"member": "about 8 F atoms on each nm², laid at random and annealed", "note": "In this cell the flat bare face is reconstructed, with its outermost atoms 0.25 Å rms off the crystal's period. It may differ in another cell or when warm.", "r²SCAN": 0.76, "PBEsol": 0.759, "LAK": 0.772}, {"member": "about 8 H atoms on each nm², laid at random and annealed", "note": "In this cell the flat bare face is reconstructed, with its outermost atoms 0.25 Å rms off the crystal's period. It may differ in another cell or when warm.", "r²SCAN": 0.879, "PBEsol": 0.856, "LAK": 0.894}, {"member": "about 8 N atoms on each nm², laid at random and annealed", "note": "In this cell the flat bare face is reconstructed, with its outermost atoms 0.25 Å rms off the crystal's period. It may differ in another cell or when warm. Its two samples' drift_lost differs by 0.06.", "r²SCAN": 0.656, "PBEsol": 0.658, "LAK": 0.669}], "agreement": {"margin": 0.02, "all methods": {"on_each_member's_sign": {"agree": 5, "disagree": 0}, "on_each_pair's_order": {"agree": 9, "disagree": 0, "too_close_to_tell": 1}}, "PBEsol against r²SCAN": {"on_each_member's_sign": {"agree": 5, "disagree": 0}, "on_each_pair's_order": {"agree": 9, "disagree": 0, "too_close_to_tell": 1}, "mean_difference": -0.0064, "mean_absolute_difference_as_percent_of_the_mean_size": 1.1, "mean_absolute_difference_in_changes_between_members_as_percent_of_their_mean_size": 10.7}, "LAK against r²SCAN": {"on_each_member's_sign": {"agree": 5, "disagree": 0}, "on_each_pair's_order": {"agree": 9, "disagree": 0, "too_close_to_tell": 1}, "mean_difference": 0.0098, "mean_absolute_difference_as_percent_of_the_mean_size": 1.3, "mean_absolute_difference_in_changes_between_members_as_percent_of_their_mean_size": 5.7}}}]}